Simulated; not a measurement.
{"formula": "La2MgPd3Sb4", "space_group": "P-4m2", "property": "Mössbauer parameters", "of": {"nucleus": "121Sb"}, "method": {"name": "r²SCAN", "program": "dft", "known_error": "In our tests its isomer shifts missed 16 measured ones by 0.5 mm/s on average, and its quadrupole couplings missed 83 measured ones of various elements, three of them Sb's, by 10% in the median."}, "notes": ["The parameters are for atoms at rest. Velocities are for the γ ray of 37.13 keV. The coupling is eQVzz, for the ground level's tabulated quadrupole moment Q of −543 mb (Stone, IAEA, INDC(NDS)-0833, 2021). A site's number counts its element's sites in the structure's order.", "The isomer shift is against InSb, from the density at the nucleus by a straight line that is fitted to the measured shifts of 16 sites. In our tests that line put InSb itself at +0.47 mm/s, and not at zero. How well it ranks similar crystals hasn't been tested.", "Spin–orbit coupling is left out, which can move the gradients at and beside Sb. In our tests it moved some heavy elements' by next to nothing, and Bi's in Bi₂Se₃ by over half."], "values": {"sites": {"Sb1": {"isomer_shift_mm_per_s": -0.65, "quadrupole_coupling_mm_per_s": 9.88, "Vzz_1e21_V_per_m2": -22.5, "asymmetry": 0, "Vzz_axis": "along c"}, "Sb2": {"isomer_shift_mm_per_s": -0.78, "quadrupole_coupling_mm_per_s": 10.3, "Vzz_1e21_V_per_m2": -23.5, "asymmetry": 0, "Vzz_axis": "along c"}, "Sb3": {"isomer_shift_mm_per_s": 2.04, "quadrupole_coupling_mm_per_s": 2.36, "Vzz_1e21_V_per_m2": -5.39, "asymmetry": 0.59, "Vzz_axis": "at right angles to c"}}, "mean_isomer_shift_mm_per_s": 0.66}, "structure": {"cell": {"a": 4.537, "c": 11.514}, "sites": [["La", "2g", 0, 0.5, 0.2549], ["Mg", "1a", 0, 0, 0], ["Pd", "1b", 0.5, 0.5, 0], ["Pd", "2g", 0, 0.5, 0.6295], ["Sb", "1c", 0.5, 0.5, 0.5], ["Sb", "1d", 0, 0, 0.5], ["Sb", "2g", 0, 0.5, 0.8569]], "relaxed_in": "r²SCAN", "starting_structure": "a calculated one from the Alexandria database"}, "ground_state": {"method": "r²SCAN", "program": "dft", "energy_above_hull_meV_per_atom": 75, "magnetic_order": "none"}, "notes_on_the_results": {"notes": ["By Löwdin's projections, Sb1's valence shell holds 1.65 s and 3.42 p electrons, of which the p orbital along the axis of Vzz holds 1.32 electrons, and the two across it 1.05 each on average; Sb2's valence shell holds 1.65 s and 3.41 p electrons, of which the p orbital along the axis of Vzz holds 1.32 electrons, and the two across it 1.05 each on average; Sb3's valence shell holds 1.58 s and 4.09 p electrons, of which the p orbital along the axis of Vzz holds 1.42 electrons, and the two across it 1.34 each on average. These counts move charge from anions to cations, so they compare only between sites with like neighbours, and to about 0.03 electron. In our tests such counts followed large changes of a gradient, but not always those of about 10%. In a few test crystals an s electron was worth about −19 mm/s of shift, and a p electron +1."]}, "run_times": {"this_property": ["r²SCAN single point with electric field gradients, 2 runs (10 atoms): 17 s (784 k-points) and 28 s (1,620 k-points) on 16 vCPUs (AMD EPYC).", "r²SCAN single point (10 atoms, 384 k-points): 43 s on 4 vCPUs (AMD EPYC).", "Together these used 15 vCPU-minutes."]}}